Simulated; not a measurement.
{"formula": "La2OTe2", "space_group": "Ibam", "property": "lattice thermal conductivity", "of": {"temperature_K": 600}, "method": {"name": "the phonons' Boltzmann equation with three-phonon, four-phonon and isotope scattering, and wave-like tunnelling between branches, on forces from r²SCAN+rVV10", "program": "The DFT code, phono3py 4.13 and FourPhonon 1.3, with our own scripts for the force constants", "known_error": "In our test of r²SCAN near 300 K on 7 crystals with such strongly damped phonons, it was typically a factor of 1.4 from the measured value, and mostly too low."}, "notes": ["The crystal is taken as perfectly ordered, and any mixing of its elements on one kind of site, as in a solid solution, would usually lower the conductivity, and greatly if their masses differ widely.", "The conductivity is a mean over directions, for the perfect lattice as it is at 0 K, whether or not that survives to this temperature.", "The force constants were fitted to the forces in 128 randomly displaced supercells, with Born charges found by perturbation theory with r²SCAN.", "The strongest bonds set the cubic forces' share, which says little of a loosely held atom.", "The carriers' medians are weighted by the heat that each mode carries, and that of the free path needn't be the product of the other two. These medians follow whichever modes still carry the heat, so more scattering can raise them.", "Branches are counted from the lowest at each wavevector.", "The phonons' mesh has 990 wavevectors, and a listed mode's share of the heat is that of all its equivalent wavevectors together. The modes nearest Γ also stand for the longer waves that the mesh misses, so their shares, and those of the lowest frequencies, depend on the mesh.", "Tunnelling between branches is in the conductivity, and is left out of the shares of the heat and of the medians.", "Wavevectors q are in the reciprocal axes of the conventional cell. After ≡ comes the shortest equivalent one.", "The values leave out spin–orbit coupling.", "The remaining notes are on the crystal's structure and ground state.", "Without spin–orbit coupling, a narrow gap in r²SCAN+rVV10 of a compound of Sb, Te, Hg or Tl can be too wide as well as too narrow.", "With spin–orbit coupling a gap in r²SCAN+rVV10 is usually too narrow, so it needn't be nearer the real one than the gap without."], "caution": "Some of these results are doubtful; see the notes after them.", "structure": {"cell": {"a": 6.837, "b": 12.998, "c": 6.313}, "sites": [["La", "8j", 0.1872, 0.0998, 0], ["O", "4a", 0, 0, 0.25], ["Te", "8j", 0.1719, 0.3521, 0]], "relaxed_in": "r²SCAN+rVV10", "starting_structure": "a calculated one from the Alexandria database"}, "values": {"conductivity_W_per_m_K": 1.2, "conductivity_by_axis_W_per_m_K": {"a": 0.98, "b": 0.93, "c": 1.8}, "isotopically_pure_conductivity_W_per_m_K": 1.2, "conductivity_in_100_nm_grains_W_per_m_K": 1.0, "conductivity_by_axis_within_one_100_nm_grain_W_per_m_K": {"a": 0.82, "b": 0.76, "c": 1.5}, "frequency_below_which_heat_is_carried_in_100_nm_grains_cm-1": {"50%": 47, "90%": 130}, "percent_of_heat_by_the_lowest_three_branches_in_100_nm_grains": 63, "lattice_thermal_diffusivity_mm2_per_s": 0.84, "isochoric_heat_capacity_MJ_per_m3_K": 1.46, "heat_carriers": {"median_free_path_nm": 10, "median_speed_km_per_s": 1.9, "median_lifetime_ps": 4.5, "percent_of_heat_capacity_that_carries_half_the_heat": 1.4}, "frequency_below_which_heat_is_carried_cm-1": {"50%": 42, "90%": 117}, "percent_of_heat_by_frequency_cm-1": {"0 to 50": 61, "50 to 100": 26, "100 to 150": 7, "150 to 200": 1, "200 to 250": 0, "250 to 300": 1, "over 300": 5}, "percent_of_heat_by_branch": {"1": 23, "2": 23, "3": 23, "4": 2, "5": 3, "6": 2, "7 to 30": 23}, "modes_that_carry_the_most_heat": [{"branch": 3, "at": "q = (1/9, 1/5, 1/11)", "equivalent_wavevectors": 8, "frequency_cm-1": 34, "speed_km_per_s": 3.7, "lifetime_ps": 11, "percent_of_heat": 2.4}, {"branch": 3, "at": "q = (0, 1/5, 1/11)", "equivalent_wavevectors": 4, "frequency_cm-1": 27, "speed_km_per_s": 3.8, "lifetime_ps": 16, "percent_of_heat": 2.2}, {"branch": 1, "at": "q = (0, 1/5, 0)", "equivalent_wavevectors": 2, "frequency_cm-1": 9, "speed_km_per_s": 1.7, "lifetime_ps": 120, "percent_of_heat": 1.8}, {"branch": 2, "at": "q = (0, 0, 1/11)", "equivalent_wavevectors": 2, "frequency_cm-1": 11, "speed_km_per_s": 2.2, "lifetime_ps": 65, "percent_of_heat": 1.6}, {"branch": 3, "at": "q = (1/9, 0, 1/11)", "equivalent_wavevectors": 4, "frequency_cm-1": 29, "speed_km_per_s": 4.0, "lifetime_ps": 11, "percent_of_heat": 1.6}, {"branch": 2, "at": "q = (1/9, 1/5, 0)", "equivalent_wavevectors": 4, "frequency_cm-1": 15, "speed_km_per_s": 2.0, "lifetime_ps": 38, "percent_of_heat": 1.5}, {"branch": 2, "at": "q = (1/9, 0, 0)", "equivalent_wavevectors": 2, "frequency_cm-1": 12, "speed_km_per_s": 2.2, "lifetime_ps": 52, "percent_of_heat": 1.5}, {"branch": 1, "at": "q = (0, 0, 1/11)", "equivalent_wavevectors": 2, "frequency_cm-1": 8, "speed_km_per_s": 1.7, "lifetime_ps": 110, "percent_of_heat": 1.5}], "heat_capacity_weighted_anharmonic_linewidth_percent_of_frequency": 5.7, "cubic_forces_at_classical_thermal_displacements_percent_of_harmonic": 23, "four_phonon_percent_of_heat_carrying_phonons_scattering": 13, "tunnelling_percent_of_conductivity": 17}, "ground_state": {"method": "r²SCAN+rVV10", "program": "dft", "energy_above_hull_meV_per_atom": 45, "magnetic_order": "none"}, "notes_on_the_results": {"notes": ["The conductivity would be 14% higher without four-phonon scattering, and unchanged in the relaxation-time approximation.", "Our own correction for the longest sound waves, which phono3py's mesh samples poorly, gives 9% of the conductivity.", "The grains' walls are taken to scatter every phonon. The conductivity in grains includes 0.21 W/(m K) of tunnelling, which was calculated again with the walls' scattering added to the modes' widths. The values by axis within one grain include tunnelling.", "Tunnelling isn't calculated again for the mean values without four-phonon scattering and with one isotope of each element, but is held at 0.21 W/(m K).", "By the fitted force constants, the lowest optical mode at Γ is 65 cm⁻¹, moving the atoms mostly along c, with 62% of its kinetic energy on Te and 37% on La; and the lowest mode of the waves that double the cell, at the zone-boundary point q = (0, 0, 1) ≡ (0, 1, 0), is 31 cm⁻¹, moving the atoms mostly along a, with 63% of its kinetic energy on La and 33% on Te. Under 40 cm⁻¹ the fit can be off by tens of cm⁻¹, and can hide a weak instability. A mode can be low because its atoms are heavy, so these shares needn't show which atom is held most loosely.", "At 600 K its phonons are strongly damped. Heat then also shifts their frequencies, which is left out, and can change the value by a third or more.", "A separate calculation of its harmonic spectrum, by frozen waves, found no imaginary mode at its own wavevectors."]}, "run_times": {"this_property": ["Drawing of randomly displaced supercells: 2 s on 4 vCPUs (Intel Xeon).", "r²SCAN+rVV10 single point, 120 runs: from 7 s (30 atoms, 2×2×2 k-mesh) to 49 s (50 atoms, 2×2×2 k-mesh) on 16 vCPUs, summing to 34 min.", "r²SCAN+rVV10 single point, 12 runs (30 atoms, 6 k-points): 21 to 32 s each on 4 vCPUs, summing to 4.7 min.", "r²SCAN DFPT permittivity and Born charges with their ground state (10 atoms, 75 k-points, further k-points of its own for the field's response): 44 s on 16 vCPUs (Intel Xeon).", "phono3py and FourPhonon, phonon Boltzmann transport with three-phonon scattering and randomly sampled four-phonon processes, after a fit of force constants to given forces (10 atoms, 990 three-phonon q-points): 3.4 min on 16 vCPUs (AMD EPYC).", "Together these used 10 vCPU-hours."]}}